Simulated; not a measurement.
{"formula": "Ni5(SeO3)4Br2", "space_group": "P-1", "property": "magnetic ordering temperature, exchange couplings and magnons", "method": {"name": "r²SCAN+U (U = 2.4 eV on Ni) fit to collinear orders' energies, with a classical Monte Carlo", "program": "The DFT code and UppASD 6.0.2", "known_error": "On oxides and fluorides with a U it was mostly too low, and came within a quarter of the measured ordering temperature for 7 of 9 in our first test but only 1 of 11 in a second, where it gave 0.1 to 2 times the measured one, and it was far too high for a ferromagnetic iodide."}, "notes": ["The couplings are from the energies of collinear orders, with the relaxed crystal held. 23 runs were made, in cells of up to 46 atoms. The k-meshes have 18 to 36 points.", "The magnons are from linear spin-wave theory without anisotropy.", "The Curie–Weiss temperature is much rougher than an ordering temperature, and can have the wrong sign where couplings compete.", "A coupling's neighbours are the number of such pairs that an atom of its first site has, on average.", "With the same couplings, quantum spins S would have mean-field and Curie–Weiss temperatures (S + 1)/S times as large as these classical ones.", "With a U the couplings and magnons may still be too strong. Classical spins order too low, which can hide that in the temperature.", "An element's sites are numbered as they come in the structure.", "The remaining notes are on the crystal's structure and ground state.", "In our tests on oxides of divalent Mn or Ni, the gap in r²SCAN with a U was mostly too narrow, by up to 1.8 eV.", "r²SCAN+U can choose the wrong magnetic order, or give one to a crystal that really has none."], "caution": "Some of these results are doubtful; see the notes after them.", "structure": {"cell": {"a": 6.451, "b": 7.651, "c": 7.696, "alpha": 68.08, "beta": 74.01, "gamma": 81.64}, "sites": [["Ni", "1a", 0, 0, 0], ["Ni", "2i", 0.1314, 0.6913, 0.4173], ["Ni", "2i", 0.3232, 0.8748, 0.6474], ["Se", "2i", 0.206, 0.1652, 0.2301], ["Se", "2i", 0.3401, 0.3058, 0.6889], ["Br", "2i", 0.2015, 0.6649, 0.0227], ["O", "2i", 0.0413, 0.7991, 0.63], ["O", "2i", 0.1633, 0.4049, 0.5439], ["O", "2i", 0.1598, 0.9595, 0.2096], ["O", "2i", 0.2657, 0.0775, 0.7826], ["O", "2i", 0.3595, 0.0934, 0.3934], ["O", "2i", 0.4223, 0.7006, 0.4773]], "relaxed_in": "r²SCAN+U (U = 2.4 eV on Ni)", "starting_structure": "a measured one from the Crystallography Open Database"}, "values": {"neel_temperature_K": 27, "mean_field_temperature_K": 48, "curie_weiss_temperature_K": -29, "model_keeps_the_order": true, "magnon_bandwidth_meV": 16, "fastest_magnon_speed_km_per_s": 2.0, "slowest_magnon_speed_km_per_s": 0.81, "mean_spins_with_what_they_induce_μB": {"Ni1": 2.0, "Ni2": 2.0, "Ni3": 2.0}, "chief_couplings": [{"pair": "Ni3–Ni3", "distance_Å": 3.03, "neighbours": 1, "spins": "opposed", "J_meV": -1.43}, {"pair": "Ni2–Ni3", "distance_Å": 3.19, "neighbours": 1, "spins": "opposed", "J_meV": -1.46}, {"pair": "Ni2–Ni3", "distance_Å": 4.08, "neighbours": 1, "spins": "opposed", "J_meV": -2.46}, {"pair": "Ni2–Ni3", "distance_Å": 5.37, "neighbours": 1, "spins": "opposed", "J_meV": -4.0}, {"pair": "Ni2–Ni2", "distance_Å": 3.25, "neighbours": 1, "spins": "opposed", "J_meV": -4.8}, {"pair": "Ni2–Ni2", "distance_Å": 5.27, "neighbours": 1, "spins": "parallel", "J_meV": 1.88}, {"pair": "Ni1–Ni3", "distance_Å": 3.3, "neighbours": 2, "spins": "parallel", "J_meV": 0.66}]}, "ground_state": {"method": "r²SCAN+U", "program": "dft", "energy_above_hull_meV_per_atom": 0, "magnetic_order": "antiferromagnetic"}, "notes_on_the_results": {"notes": ["They are fitted to E = −Σ J e·e over pairs of unit vectors, so a positive J favours parallel spins. There are 16 couplings, out to 5.6 Å, which take in those of longer bonds. Of the couplings, 9 are too small to tell from none, and taken as none. The fit misses the energies by 0.39 meV per spin, where those energies span 9.6 meV per spin. So large a misfit could hide weak couplings that matter, so the results are rough.", "All of one atom's couplings add up to: Ni1 +1.32, Ni2 +14.6, Ni3 +10.0 meV. In such a sum each counts as positive where it favours this order. In the model, parallel spins lie 8.8 meV per spin above this order, with the structure held.", "In the model this order is stable against every small turn, so no spiral, canting or other order lies lower."]}, "run_times": {"this_property": ["r²SCAN+U single point, 23 runs (spin-polarised): from 17 s (23 atoms, 36 k-points) to 56 s (46 atoms, 18 k-points) on 16 vCPUs, summing to 10 min.", "UppASD, classical Heisenberg Monte Carlo temperature scan with the model's ground state and spin waves (10 spins and 22 couplings per cell, supercells of some thousands of spins): 27 s on 16 vCPUs (AMD EPYC).", "Together these used 2.9 vCPU-hours."]}}